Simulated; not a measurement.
{"formula": "Ra2AcOsO6", "space_group": "Fm-3m", "property": "Mössbauer parameters", "of": {"nucleus": "189Os"}, "method": {"name": "r²SCAN", "program": "dft", "known_error": "These runs use the DFT code's usual PAW data, as the ground state did."}, "notes": ["The parameters are for atoms at rest. Velocities are for the γ ray of 36.2 keV. The coupling is eQVzz, for the ground level's tabulated quadrupole moment Q of +860 mb (Stone, IAEA, INDC(NDS)-0833, 2021).", "The hyperfine field rests on the calculated magnetic order, leaves out its orbital and dipolar parts, which can be as large, and isn't given as a value. It has hardly been tested at this nucleus, and may be several times off.", "The isomer shift is against a source of ¹⁸⁹Ir, from the density at the nucleus by a straight line that is fitted to the measured shifts of 5 sites. So few sites, none of them in an alloy, make the known error itself unsure, and three of them are complex ions, which we calculated in salts of our own choice. We haven't compared this nucleus's calculated couplings with measured ones.", "Spin–orbit coupling is left out, which can move the gradients at and beside Os. In our tests it moved some heavy elements' by next to nothing, and Bi's in Bi₂Se₃ by over half.", "The gradients are those of the magnetic state, whose order, uneven filling of the orbitals or slight distortion can give a site a gradient or an asymmetry that the structure's symmetry forbids.", "The gradient at Os depends on how its open d shell is filled, which spin–orbit coupling, left out here, can change. In our tests on four salts of Fe with nearly degenerate d orbitals, the splittings were mostly 1.6 to 3 times too large.", "The remaining notes are on the crystal's structure and ground state.", "Nearly all the compounds of Ra from which the hull is built are copies of like elements' compounds, so a missing competing phase is likelier than usual.", "The magnetic orders were compared without spin–orbit coupling, which is strong on Os, and can change which is lowest.", "r²SCAN can choose the wrong magnetic order, or give one to a crystal that really has none."], "caution": "The crystal's structure or ground state is in some doubt; see the notes after the results.", "structure": {"cell": {"a": 8.792}, "sites": [["Ra", "8c", 0.25, 0.25, 0.25], ["Ac", "4a", 0, 0, 0], ["Os", "4b", 0.5, 0.5, 0.5], ["O", "24e", 0.2761, 0, 0]], "relaxed_in": "r²SCAN", "starting_structure": "a guess, made by putting other elements into another crystal's structure, with its cell estimated from like compounds, by learned potentials and a fit to DFT's volumes"}, "values": {"sites": {"Os": {"isomer_shift_mm_per_s": -0.2, "quadrupole_coupling_mm_per_s": 0.02, "Vzz_1e21_V_per_m2": 0.032, "asymmetry": 0, "Vzz_axis": "along ⟨100⟩ (towards a neighbouring O)", "contact_hyperfine_field_T": null}}}, "ground_state": {"method": "r²SCAN", "program": "dft", "energy_above_hull_meV_per_atom": 0, "magnetic_order": "antiferromagnetic"}, "notes_on_the_results": {"notes": ["At Os the calculation gives a contact hyperfine field of size 103.1 T.", "By Löwdin's projections in the DFT code, Os's d orbitals hold 5.68 electrons, and dxy + dx²−y² − (dxz + dyz)/2 − dz² is 0.00, with z along the axis of Vzz. These counts move charge from anions to cations, so they compare only between sites with like neighbours, and to about 0.03 electron. A positive imbalance makes Vzz more positive, but uneven p orbitals, which aren't counted, often outweigh it.", "The structure's symmetry would allow no gradient at Os, but the magnetic order, or a distortion too slight to be shown, breaks that symmetry.", "The remaining notes are on the crystal's structure and ground state.", "Without a U, the gap in r²SCAN of a compound with moments on an open d shell can be several times too narrow."]}, "run_times": {"this_property": ["r²SCAN single point with electric field gradients (20 atoms, 108 k-points, spin-polarised): 1.9 min on 4 vCPUs (Intel Xeon).", "r²SCAN single point (20 atoms, 108 k-points, spin-polarised): 30 s on 16 vCPUs (Intel Xeon).", "Together these used 16 vCPU-minutes."]}}